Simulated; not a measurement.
{"formula": "V12Al3As", "space_group": "Pmmm", "property": "magnetic ground state among collinear orders", "method": {"name": "r²SCAN", "program": "dft", "known_error": "On metals of V to Ni other than oxides and halides in our tests, it told rightly whether a magnet has a net moment or is an antiferromagnet in 82 of 96, made strong magnets' net moments 14% too large on average, and gave moments to 13 of 22 that have no magnetic order. Its competing phases and elements may have used any of our builds. Put on one zero, their energies agreed within 0.13 meV per atom in nine of ten, but about one magnetic run in fifty ended in another state."}, "notes": ["The moments are spins alone, and a site's is that within a sphere whose radius is about 0.4 of its atom's shortest bond.", "A label such as V1 counts that element's sites, in the structure's order.", "Plain r²SCAN's moments in the antiferromagnetic metals that we tested were about right where the measured ones are large, but 1 to 2 μB too high where those are about 2 μB or less. Plain r²SCAN also gives moments, small or large, to many metals that have no magnetic order."], "caution": "Some of these results are doubtful; see the notes after them.", "values": {"magnetic_order": "antiferromagnetic", "kind_of_order_is_decided_in_this_method": false, "net_moment_μB_per_formula_unit": 0.0, "site_moments_μB": {"V1": [0.94, -0.94], "V2": [0.61, -0.61], "V3": [0.9, -0.9], "V4": [0.43, -0.43], "V5": [0.23, -0.23]}, "list_of_orders": [{"order": "parallel spins (0.2 to 0.5 μB on V)", "energy_meV_per_magnetic_atom": 0}, {"order": "the ground state's order (spins opposed in all of the V3–V3 pairs at 2.35 Å, none of the V5–V5 pairs at 2.36 Å, all of the V1–V1 pairs at 2.36 Å, all of the V4–V4 pairs at 2.37 Å, all of the V5–V5 pairs at 2.41 Å, all at 4.72 Å, half at 4.76 Å and all of the V1–V2 pairs at 4.77 Å)", "energy_meV_per_magnetic_atom": 2.1}, {"order": "spins opposed in all of the V1–V1 pairs at 2.36 Å and all of the V1–V2 pairs at 4.77 Å (0.6 to 0.9 μB on only 1/3 of the V)", "energy_meV_per_magnetic_atom": 6.3}]}, "structure": {"cell": {"a": 4.793, "b": 4.772, "c": 9.563}, "sites": [["V", "2m", 0, 0.2522, 0], ["V", "2n", 0, 0.2534, 0.5], ["V", "2s", 0.5, 0, 0.1265], ["V", "2s", 0.5, 0, 0.3748], ["V", "4x", 0.2514, 0.5, 0.2542], ["Al", "1f", 0.5, 0.5, 0], ["Al", "2q", 0, 0, 0.252], ["As", "1h", 0.5, 0.5, 0.5]], "relaxed_in": "r²SCAN", "starting_structure": "a calculated one from the Alexandria database"}, "ground_state": {"method": "r²SCAN", "program": "dft", "energy_above_hull_meV_per_atom": 80}, "notes_on_the_results": {"notes": ["By their coarse meshes of k-points, the list's energies can be several meV off.", "The magnetic order is undecided, since the lowest states are too close to rank with confidence. One of them has a net moment of 5.0 μB per formula unit, and the values are for another. Spins are opposed in all of the V2–V2 pairs at 2.35 Å and in all of the V1–V1 pairs at 2.36 Å.", "This is the lowest state found from 46 collinear starts. The list's distances and energies, per magnetic atom, are from rougher runs with fewer k-points, on the structure relaxed from parallel spins. With the two compared states relaxed and with the full k-points, this state lies 3.2 meV per magnetic atom below parallel spins. The list leaves out further states, from +7.0 up. The atoms that count as magnetic here are half of the V.", "In its magnetic order, a distortion shifts atoms by up to 0.02 Å, which is averaged out in the structure that is given."]}}